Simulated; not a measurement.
{"series": "RuHF4* + H* → RuF4* + H2*, on the clean faces of conductors", "what_changes": "the face", "about": "These values are gathered from the members' own records, and the series may have further members that aren't given here. A pair of members is compared in the methods that have both. The methods disagree on it if two put it in opposite orders, each by more than any stated margin, and it's otherwise too close to tell if one is within that margin. Signs are counted likewise. A percentage is null where the mean size is within the margin. Agreement between methods doesn't show that they're right.", "quantities": [{"quantity": "the reaction's energy, in eV", "methods_and_checks": ["Plane-wave PAW DFT. rev-vdW-DF2 made the structures and vibrations, from starts that learned potentials proposed, and r²SCAN+rVV10, optB88-vdW and RPBE are single points on those structures. optB88-vdW is close kin to rev-vdW-DF2, so their agreement shows little, and RPBE has no dispersion, so it binds large fragments too weakly. A star marks what is adsorbed. Each fragment is alone in its cell on a clean face, where a film that grows is crowded and rough. Energies are electronic, with no zero-point energy unless they say so. Against 9 binding energies of H, O and small molecules on Ru, Rh and Ir, derived from measurements, the mean absolute error was 0.33 eV (29% of the mean size) in rev-vdW-DF2, 0.49 (43%) in r²SCAN+rVV10, 0.33 (29%) in optB88-vdW and 0.29 (25%) in RPBE. In rev-vdW-DF2, all of them were too strong. RPBE's error is mostly that of NH₃ and two alkanes, which it binds too weakly or not at all. In rev-vdW-DF2, 7 differences between them of over 0.2 eV (0.61 on average) were 25% off, and 100% had the right sign. So rev-vdW-DF2 missed our pass mark (0.2 eV and 25%, with differences under 50% off and 85% right in sign). Trends between faces are barely tested. No measured case had a halogen, a precursor or a large ligand, or was on Mo or a compound. In all 26 whole reactions that were checked against tabulated enthalpies (of metal halides, carbonyls and RuO₄), all four methods put the way from the gaseous precursor to the film too far uphill, by a mean 1.6 to 1.9 eV a molecule (47% to 57% of the mean size). Their spread doesn't show this error, and how it's shared among the steps is unknown."], "members": [{"member": "Ru(0001)", "rev-vdW-DF2": 0.35, "r²SCAN+rVV10": 0.3, "optB88-vdW": 0.24, "RPBE": 0.43}, {"member": "RuAl(100)", "rev-vdW-DF2": 0.1, "r²SCAN+rVV10": 0.0, "optB88-vdW": 0.15, "RPBE": 0.08}, {"member": "RuAl(110)", "note": "RuF4* has a moment, but r²SCAN+rVV10 would make the whole slab a magnet. So that method ran without spin, and its energy includes rev-vdW-DF2's change with spin, of -0.00 eV.", "rev-vdW-DF2": -0.19, "r²SCAN+rVV10": -0.1, "optB88-vdW": -0.35, "RPBE": -0.07}], "agreement": {"margin": 0.05, "all methods but RPBE": {"on_each_member's_sign": {"agree": 2, "disagree": 0, "too_close_to_tell": 1}, "on_each_pair's_order": {"agree": 3, "disagree": 0}}, "all methods": {"on_each_member's_sign": {"agree": 2, "disagree": 0, "too_close_to_tell": 1}, "on_each_pair's_order": {"agree": 3, "disagree": 0}}, "r²SCAN+rVV10 against rev-vdW-DF2": {"on_each_member's_sign": {"agree": 2, "disagree": 0, "too_close_to_tell": 1}, "on_each_pair's_order": {"agree": 3, "disagree": 0}, "mean_difference": -0.02, "mean_absolute_difference_as_percent_of_the_mean_size": 37.5, "mean_absolute_difference_in_changes_between_members_as_percent_of_their_mean_size": 35.2}, "optB88-vdW against rev-vdW-DF2": {"on_each_member's_sign": {"agree": 3, "disagree": 0}, "on_each_pair's_order": {"agree": 3, "disagree": 0}, "mean_difference": -0.0733, "mean_absolute_difference_as_percent_of_the_mean_size": 50.0, "mean_absolute_difference_in_changes_between_members_as_percent_of_their_mean_size": 38.9}, "RPBE against rev-vdW-DF2": {"on_each_member's_sign": {"agree": 3, "disagree": 0}, "on_each_pair's_order": {"agree": 3, "disagree": 0}, "mean_difference": 0.06, "mean_absolute_difference_as_percent_of_the_mean_size": 34.4, "mean_absolute_difference_in_changes_between_members_as_percent_of_their_mean_size": 25.9}}}, {"quantity": "the barrier, as the rise from the reactants to the highest of them, the top and the products, in eV", "methods_and_checks": ["Plane-wave PAW DFT. rev-vdW-DF2 made the structures and vibrations, from starts that learned potentials proposed, and r²SCAN+rVV10, optB88-vdW and RPBE are single points on those structures. optB88-vdW is close kin to rev-vdW-DF2, so their agreement shows little, and RPBE has no dispersion, so it binds large fragments too weakly. A star marks what is adsorbed. Each fragment is alone in its cell on a clean face, where a film that grows is crowded and rough. Energies are electronic, with no zero-point energy unless they say so. Against 15 barriers of small molecules on Ru, Rh, Ir and NiAl, derived from measurements (three are those of functionals that match molecular beams, one of them RPBE), the mean absolute error was 0.41 eV (46% of the mean size) in rev-vdW-DF2, 0.50 (55%) in r²SCAN+rVV10, 0.35 (39%) in optB88-vdW and 0.16 (18%) in RPBE. On average rev-vdW-DF2 put the 7 from the gas 0.56 eV (77%) too low, the 5 splittings on the surface 0.29 eV (31%) too low and the 3 recombinations 0.28 eV (22%) too high. In rev-vdW-DF2, 29 differences between them of over 0.2 eV (0.87 on average) were 58% off, and 86% had the right sign. So rev-vdW-DF2 missed our pass mark (0.2 eV and 25%, with differences under 50% off and 85% right in sign). RPBE met it. Trends between faces are barely tested. No measured case had a halogen, a precursor or a large ligand, or was on Mo or a silicide. In all 26 whole reactions that were checked against tabulated enthalpies (of metal halides, carbonyls and RuO₄), all four methods put the way from the gaseous precursor to the film too far uphill, by a mean 1.6 to 1.9 eV a molecule (47% to 57% of the mean size). Their spread doesn't show this error, and how it's shared among the steps is unknown."], "members": [{"member": "Ru(0001)", "note": "On a rigid slab the saddle has no imaginary mode, so its lowest one is left out of the rates.", "rev-vdW-DF2": 1.0, "r²SCAN+rVV10": 1.04, "optB88-vdW": 0.97, "RPBE": 0.95}, {"member": "RuAl(100)", "rev-vdW-DF2": 1.76, "r²SCAN+rVV10": 1.65, "optB88-vdW": 1.91, "RPBE": 2.02}, {"member": "RuAl(110)", "note": "On the lowest proposed path DFT couldn't converge this step's saddle, so the barrier is only an estimate, which may be too high or too low. RuF4* has a moment, but r²SCAN+rVV10 would make the whole slab a magnet. So that method ran without spin, and its energy includes rev-vdW-DF2's change with spin, of -0.00 eV.", "r²SCAN+rVV10": 1.26, "optB88-vdW": 1.28, "RPBE": 1.47}]}]}